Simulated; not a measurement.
{"film": "Rh", "face": "Rh(111)", "precursor": "[RhCl(CO)2]2", "co_reactants": ["Zn(C2H5)2"], "about": "A calculated cycle of thermal atomic layer deposition (ALD), in growth on one face of the film itself, so it says nothing of nucleation on another material. Its values are calculated, and use a measurement only where they say so. The precursor and the process may never have been tried, and volatility wasn't calculated. * marks an adsorbed species, (g) a gas and (s) a solid. Formulas show which atoms are joined, and no multiple bonds.", "caveat": "In rev-vdW-DF2's tests of this slab with Cl, CO and an adatom, a finer k-mesh than the energies' moved an energy of adsorption by up to 0.01 eV (0.6%), a wider cell (where the site was the same) by 0.04 eV (2.1%), and more held layers by 0.06 eV (3.0%), where the percentages are of those energies' mean size. The clean slab has no moment in rev-vdW-DF2, but r²SCAN+rVV10 has a magnetic state that is 3 meV an atom lower, which isn't used.", "series": ["Thermal ALD on Rh(111) with Zn(C2H5)2, in which the metal's precursor changes", "Thermal ALD on Rh(111) from [RhCl(CO)2]2, in which the co-reactant changes", "Thermal ALD from [RhCl(CO)2]2 and Zn(C2H5)2, in which the film or its face changes"], "conditions": "[RhCl(CO)2]2 at 10 Pa for 2 s, then Zn(C2H5)2 at 100 Pa for 10 s, each followed by 5 s in vacuum. Single RhCl(CO)2 units are in equilibrium with larger molecules, which are taken to land as such units with no barrier.", "method": {"slab": "The slab was cut from the crystal at rev-vdW-DF2's lattice (a = 3.811 Å), and is 6.6 Å thick, with its lowest 50% of atoms held.", "dft": "Plane-wave PAW DFT in our DFT code. Each adsorbed fragment and each step was calculated alone on a slab about 11 to 14 Å wide. Learned potentials proposed poses and paths, and rev-vdW-DF2 gave the structures and the adsorbates' harmonic vibrations. r²SCAN+rVV10, optB88-vdW and RPBE are single points on those. optB88-vdW is close kin to rev-vdW-DF2, so their agreement shows little. RPBE has no dispersion, and can leave a molecule unbound on those structures, which acts as a false barrier to its landing, so its kinetics means little for bulky precursors.", "network": "The steps were listed by rule: the loss of each ligand, the scissions of small fragments, chosen transfers of H and of ligands, and the ways to volatile products. A step outside that list may be faster. A metal complex or silane that any of our cycles doses is taken only in the pose in which it lands, even where a step makes it on the face. Some have a form that is lower by 0.2 to about 2 eV, so such a step can be far too slow. No step here joins C* to C2*, which can matter. The co-reactant by itself runs on all this cycle's steps, which depend on the precursor's ligands, so its own deposit, and whether growth counts as self-limited, can differ greatly between cycles on one face.", "rates": "Harmonic transition-state theory, on the adsorbates' own modes less a saddle's lowest, with those under 50 cm⁻¹ raised to that, and ideal gases with their full entropy. There's no tunnelling, and equivalent paths count once. Diffusion and a molecule's landing in its adsorbed state are assumed to have no barrier. An atom joins or leaves a solid, with no barrier, as a bare adatom. On a flat face a lone one usually lies well above the solid, so the last ligand may leave more easily at a real step or island. A metal atom can also do so with one of the face's O, as at a kink, and in a further run with one halogen. Either can give etching, which may or may not be real. Where DFT's layers of a compound film's own elements, or of Al or Zn, gather into islands, atoms also pass straight between those and the solids, which can speed etching as well as growth, though a step's values are a lone adatom's. Other atoms first have to leave theirs.", "simulation": "Our own mean-field rate equations, with 15 sites a nm² and nothing fitted to measurements, ran from the clean face for up to 100 cycles. Residues can go on building up for thousands, so even a growth that isn't marked as still changing may later fall, or stop. By-products never return, one with a metal, Si or B but no C or H leaves no faster than its vapour pressure in that functional allows (where it isn't also a reactant, and the calculated solids and 100 Pa of O2 can make it up; RPBE's is often many powers of ten above the others', and can give false etching), and the face keeps its structure. In a cycle, residues stay on top and block the face, and a solid that their chemical potentials favour is only noted. The precursor was also run by itself, on the steps that all its cycles on this face share, and once more with its metal's carbides, nitrides, oxides and phosphides free to grow and one atomic layer of the film within reach. Any carbon of its own can also become graphite, with no barrier, in a third such run, and in no other. In those three its own O, and its N except on a nitride, are crowded as its other fragments are. No other solid has a surface of its own, so the model can miss the growth of an oxide that ends a real window. The cycles ended sooner only where they repeated exactly, or were very slow to integrate. Any others are marked as still changing if their deposit varied by over 5% plus 0.005 atoms a nm² in the last 30, unless they swing. A swing's mean can depend on the time steps. Bare foreign adatoms that are under 1e-20 a site name no solid, unless the face also holds islands of them, or bare carbon chains. A gas whose solids weren't calculated is assumed to have another halide's vapour pressure: RhCl3 takes RhI3's. In rev-vdW-DF2 at 300 °C, 37 pairs of one metal's like chlorides, bromides and iodides, of which at least one was under 100 Pa, differed by a mean 0.8 powers of ten (6% of the free energy of vaporisation), and Mo's and Rh's fluorides by up to 4.", "crowding": "A fragment's binding weakens as in DFT's layers of it, or of one with the same two or more atoms other than H, and steeply beyond the densest, which a small cell can make too sharp for a large ligand. Any other, and NH3, is raised by the layer's spreading pressure times its van der Waals footprint, and if it's volatile by at most its binding. Any attraction in DFT's layers is left out, unless single atoms gather into islands. A gas with a calculated vapour pressure counts as volatile above 1e-4 Pa, a sharp switch that can itself start or stop the growth. Only this cycle's own layers lend their curves, so another cycle on this face may crowd the same fragment differently. A molecule that may lie on top of the layer takes almost no room, so one that evaporates slowly can pile up past a layer. A metal complex's saddle is raised as its reactants are, and any other by the mean of its two sides. There are no hydrogen bonds between unlike species, so NH3 and H2O are hindered too much. In 5678 of our rev-vdW-DF2 calculations of a fragment or a saddle in a layer of another, made after this rule was chosen, the mean rise was 0.52 eV, and 0.80 eV by this rule, whose mean error was 0.50 eV (77% of the rises' mean size). 40% of those layers were of O, CO, Cl or F, and 75% on pure metals. A full layer can jam, since a step's products need their whole size in it, which can give a false lack of growth. Growth can be very sensitive to those sizes: making one residue 7% smaller cut one cycle's a hundredfold, and giving fragments that differ only in H their own sizes, in place of one, moved some onsets by over 200 K, in several functionals alike. The model also assumes that H crowds only H, that bare metal atoms crowd only each other, that a co-reactant's own O, N, halogen, Si, B, Al or Zn species crowd only each other (but for O beside a halide or oxide precursor), and that all the rest crowd each other. In DFT's layers those groups do crowd each other. The assumption stands in for a real layer's defects and for reactions on top of it, so the groups' amounts can add up to more than a real face holds. One further run has a single group."}, "checks_against_measurements": ["This model missed our pass mark against published processes (70% of each outcome right, and temperatures within 50 K, better than guessing their median and 75% in order). So did an earlier version, whose cases guided its changes. It ran at its own doses, on flat faces, and is fitted to no case, but wasn't built blind to any. Growth counted, self-limited or not, at any temperature that the paper tried, unless one foreign solid stayed favoured. The figures are rev-vdW-DF2's. Its new cases are too few for a pass. Of 6 processes that grew the metal, it grew it in 3, but all of those are just old cases with one more dose. In 6 that grew an oxide or a nitride, it grew no metal, but nothing else either. For 7 precursors, its temperatures of decomposition were a mean 219 K from the published ones (42% of the absolute temperature; +162 K with its sign), or 120 K (23%; +40 K) if their carbon can become graphite, against 85 K for guessing their median. Many of the published ones are only upper bounds, and one is disputed. On the old cases, which are no test of the changes, it grew the metal in 19 of the 24 that did (RPBE in 4, and rev-vdW-DF2 in 2 if every adsorbate crowds every other), and wrongly in 3 of the 11 that didn't. It was off by 78 K (16%; +58 K) in 18 lowest reported temperatures of growth, against 47 K for guessing, and by 267 K (50%; +255 K) in 8 of decomposition, or 126 K (24%; +37 K) with graphite, against 86 K. Temperatures outside 50 to 650 °C count as those ends, and without graphite 9 of the 15 precursors didn't decompose below 650 °C. Most of the processes that grew the metal burn the ligands of Ru, Rh or Ir, and none confirms the model's growth from a chloride, or of a silicide or an aluminide.", "Against the tabulated enthalpies of 26 whole reactions of 12 precursors (halides, carbonyls and RuO₄), for each molecule of precursor, the mean absolute error was 1.57 eV (47% of the mean size) in rev-vdW-DF2, 1.59 (47%) in r²SCAN+rVV10, 1.94 (57%) in optB88-vdW and 1.76 (52%) in RPBE. Every one was too far uphill in every method, so the methods' spread doesn't show this error. VASP repeated three of them in all but RPBE, and was a further 0.05 to 0.36 eV uphill (2% to 13% of the error). In rev-vdW-DF2, 93 differences between them of over 0.3 eV (5.1 on average) were 15% off, and 95% had the right sign. So rev-vdW-DF2 missed our pass mark (0.5 eV and 15%). For 3 that burn two precursors' ligands, the mean absolute error was 5.53 eV (8.9% of the mean size) in rev-vdW-DF2, 4.46 (7.1%) in r²SCAN+rVV10, 5.67 (9.1%) in optB88-vdW and 4.88 (7.8%) in RPBE. So rev-vdW-DF2 missed our pass mark (the same).", "Against 15 barriers of small molecules on Ru, Rh, Ir and NiAl, derived from measurements (three are those of functionals that match molecular beams, one of them RPBE), the mean absolute error was 0.41 eV (46% of the mean size) in rev-vdW-DF2, 0.50 (55%) in r²SCAN+rVV10, 0.35 (39%) in optB88-vdW and 0.16 (18%) in RPBE. On average rev-vdW-DF2 put the 7 from the gas 0.56 eV (77%) too low, the 5 splittings on the surface 0.29 eV (31%) too low and the 3 recombinations 0.28 eV (22%) too high. In rev-vdW-DF2, 29 differences between them of over 0.2 eV (0.87 on average) were 58% off, and 86% had the right sign. So rev-vdW-DF2 missed our pass mark (0.2 eV and 25%, with differences under 50% off and 85% right in sign). RPBE met it. Trends between faces are barely tested. No measured case had a halogen, a precursor or a large ligand, or was on Mo or a silicide.", "Against 9 binding energies of H, O and small molecules on Ru, Rh and Ir, derived from measurements, the mean absolute error was 0.33 eV (29% of the mean size) in rev-vdW-DF2, 0.49 (43%) in r²SCAN+rVV10, 0.33 (29%) in optB88-vdW and 0.29 (25%) in RPBE. In rev-vdW-DF2, all of them were too strong. RPBE's error is mostly that of NH₃ and two alkanes, which it binds too weakly or not at all. In rev-vdW-DF2, 7 differences between them of over 0.2 eV (0.61 on average) were 25% off, and 100% had the right sign. So rev-vdW-DF2 missed our pass mark (0.2 eV and 25%, with differences under 50% off and 85% right in sign). Trends between faces are barely tested. No measured case had a halogen, a precursor or a large ligand, or was on Mo or a compound."], "this_network": {"fragments": 53, "steps": {"with a saddle": 73, "with no saddle on their lowest proposed path": 5, "with an estimated top": 5, "dropped, since a fragment of theirs falls apart by itself": 5}, "layers": 13}, "how_steps_are_given": "Each functional's list is the reaction energy and the barrier (electronic, in eV), and log10 of the rate constant per second at 200, 300 and 400 °C. All are for the bare face, and count from reactants that lie apart, so crowding changes them. A rate is the constant times each reactant's coverage, and a landing's is for one site at its dose's pressure. The bonds and the prefactor are rev-vdW-DF2's, and the prefactor goes with the electronic barrier at 300 °C. The lists of fastest steps rank only scissions, chosen transfers and desorption, and not additions or most other reverse steps, which may be faster.", "cycle": {"simulation": "rev-vdW-DF2's at 200 °C", "outcome": "self-limited growth, with solid C favoured", "its last cycle's balance for each Rh atom, to two figures, without traces but with side reactions, which an endless supply of gas can make huge": "180 Zn(C2H5)2(g) + 0.41 [RhCl(CO)2]2(g) + 0.18 RhCl(CO)2(g) → Rh(s) + 0.76 Zn(C2H5)Cl(g) + 0.12 ZnCl2(g) + 180 Zn(g) + 220 C2H4(g) + 130 C2H6(g) + 6.7 C2H2(g) + 2 CO(g) + 59 H2(g)", "doubt": "For its gases to leave at 200 °C, the model's crowding has to weaken their binding: C2H2's by at least 1.1 eV. On a real face they may stay, or react in another way.", "route": "One closed route along that cycle's net flows, for one unit of Rh. Others run beside it, so its net reaction needn't be the balance.", "net": {"reaction": "Zn(C2H5)2(g) + 1/2 [RhCl(CO)2]2(g) → Rh(s) + Zn(C2H5)Cl(g) + 1/2 C2H4(g) + 1/2 C2H6(g) + 2 CO(g)", "electronic energy, and free energy at 200, 300 and 400 °C with each gas at 1 bar, in eV": {"rev-vdW-DF2": [0.71, -1.1, -1.44, -1.78], "r²SCAN+rVV10": [0.84, -0.97, -1.31, -1.65], "optB88-vdW": [0.69, -1.11, -1.46, -1.8], "RPBE": [0.7, -1.1, -1.45, -1.79]}, "agreement": "The functionals agree on the sign at 300 °C, where they differ by up to 0.15 eV, or 11% of its mean size.", "by_other_methods": {"about": "Enthalpy at 298 K, partly from measurement. The gases and the solid's free atoms are in each method, in Gaussians, with rev-vdW-DF2's vibrations. The atoms condense by their elements' measured enthalpies of sublimation (CRC Handbook, 2000), and a compound forms from its elements in rev-vdW-DF2. It has no spin–orbit coupling, whose lowering of a heavy atom would put deposition further downhill. No rate or simulation uses it. Against the tabulated enthalpies of 12 reductions of gaseous halides and oxides by H₂, the mean absolute error was 0.46 eV (20% of the mean size) in ωB97M-V, 0.55 (23%) in ωB97M(2) and 0.35 (15%) in CCSD(T). So ωB97M-V missed our pass mark (0.5 eV and 15%). On the 26 reactions by which the slabs' methods were checked, the mean absolute error was 0.72 eV (21% of the mean size) in ωB97M-V, 0.85 (25%) in ωB97M(2) and 0.32 (9.4%) in CCSD(T). On the 3 that burn ligands, the mean absolute error was 1.68 eV (2.7% of the mean size) in ωB97M-V, 1.68 (2.7%) in ωB97M(2) and 0.32 (2.1%) in CCSD(T) (on the 1 that gave a value). No scored case had Rh or Ir.", "enthalpy_at_25_°C_eV": {"ωB97M-V": -0.44, "ωB97M(2)": 0.18}}}, "doses": [{"dose": "[RhCl(CO)2]2", "sum": "1/2 [RhCl(CO)2]2(g) + Zn* → Rh(s) + ZnCl* + 2 CO(g)", "steps": [{"step": "[RhCl(CO)2]2(g) → 2 RhCl(CO)2*", "times": "1/2", "rev-vdW-DF2": [-4.76, 0.0, 3.6, 3.6, 3.5], "r²SCAN+rVV10": [-5.65, 0.0, 3.6, 3.6, 3.5], "optB88-vdW": [-4.65, 0.0, 3.6, 3.6, 3.5], "RPBE": [-2.03, 0.0, 3.6, 3.5, 2.6]}, {"step": "RhCl(CO)2* → RhCl(CO)* + CO*", "rev-vdW-DF2": [-0.39, 0.29, 10.1, 10.6, 11.0], "r²SCAN+rVV10": [-0.37, 0.31, 9.8, 10.4, 10.8], "optB88-vdW": [-0.37, 0.27, 10.2, 10.7, 11.1], "RPBE": [-0.46, 0.26, 10.4, 10.9, 11.2], "bonds_at_the_saddle": "Rh–C 2.51 Å", "log10_prefactor": 13.1}, {"step": "RhCl(CO)* → RhCl* + CO*", "rev-vdW-DF2": [0.47, 0.49, 7.5, 8.4, 9.0], "r²SCAN+rVV10": [0.51, 0.51, 7.3, 8.2, 8.9], "optB88-vdW": [0.5, 0.53, 7.1, 8.1, 8.7], "RPBE": [0.54, 0.63, 6.1, 7.2, 8.0], "bonds_at_the_saddle": "Rh–O 2.75 Å", "log10_prefactor": 12.7}, {"step": "RhCl* → Rh* + Cl*", "rev-vdW-DF2": [-0.02, 0.23, 10.1, 10.5, 10.8], "r²SCAN+rVV10": [-0.03, 0.24, 10.0, 10.4, 10.8], "optB88-vdW": [0.03, 0.26, 9.7, 10.2, 10.6], "RPBE": [0.07, 0.32, 9.2, 9.7, 10.2], "bonds_at_the_saddle": "Rh–Cl 2.86 Å", "log10_prefactor": 12.5}, {"step": "CO* → CO(g)", "times": "2", "rev-vdW-DF2": [2.1, 2.1, -5.7, -1.9, 0.7], "r²SCAN+rVV10": [2.3, 2.3, -7.8, -3.7, -0.8], "optB88-vdW": [2.0, 2.0, -4.6, -1.0, 1.5], "RPBE": [1.58, 1.58, -0.2, 2.7, 4.6], "log10_prefactor": 16.6}, {"step": "Zn* + Cl* → ZnCl*", "rev-vdW-DF2": [0.24, 0.42, 8.5, 9.2, 9.8], "r²SCAN+rVV10": [0.23, 0.42, 8.4, 9.2, 9.8], "optB88-vdW": [0.17, 0.36, 9.0, 9.7, 10.2], "RPBE": [-0.29, 0.3, 9.7, 10.3, 10.7], "bonds_at_the_saddle": "Zn–Cl 2.54 Å", "log10_prefactor": 12.9}, {"step": "Rh* → Rh(s)", "reaction_energy_eV": {"rev-vdW-DF2": -1.55, "r²SCAN+rVV10": -1.62, "optB88-vdW": -1.47, "RPBE": -1.36}}]}, {"dose": "Zn(C2H5)2", "sum": "Zn(C2H5)2(g) + ZnCl* → Zn(C2H5)Cl(g) + Zn* + 1/2 C2H4(g) + 1/2 C2H6(g)", "steps": [{"step": "Zn(C2H5)2(g) → Zn(C2H5)* + C2H5*", "note": "No minimum was found for Zn(C2H5)2*, whose pieces stand for it.", "rev-vdW-DF2": [-2.29, 0.0, 4.9, 4.8, 4.8], "r²SCAN+rVV10": [-2.63, 0.0, 4.9, 4.8, 4.8], "optB88-vdW": [-2.35, 0.0, 4.9, 4.8, 4.8], "RPBE": [-1.11, 0.0, 4.9, 4.8, 4.8]}, {"step": "C2H5* → C2H4* + H*", "times": "1/2", "rev-vdW-DF2": [-0.37, 0.36, 9.6, 10.1, 10.5], "r²SCAN+rVV10": [-0.46, 0.32, 10.0, 10.4, 10.8], "optB88-vdW": [-0.28, 0.48, 8.4, 9.1, 9.6], "RPBE": [-0.21, 0.51, 8.0, 8.8, 9.4], "bonds_at_the_saddle": "C–H 1.33 Å", "log10_prefactor": 13.3}, {"step": "C2H5* + H* → C2H6*", "times": "1/2", "rev-vdW-DF2": [0.0, 0.57, 7.1, 8.2, 9.0], "r²SCAN+rVV10": [0.09, 0.63, 6.4, 7.7, 8.5], "optB88-vdW": [-0.08, 0.59, 6.9, 8.0, 8.8], "RPBE": [-0.33, 0.52, 7.6, 8.6, 9.3], "bonds_at_the_saddle": "C–H 1.55 Å", "log10_prefactor": 13.2}, {"step": "C2H4* → C2H4(g)", "times": "1/2", "rev-vdW-DF2": [1.26, 1.26, 3.3, 5.4, 6.9], "r²SCAN+rVV10": [1.49, 1.49, 0.7, 3.3, 5.1], "optB88-vdW": [1.23, 1.23, 3.6, 5.7, 7.2], "RPBE": [0.51, 0.51, 11.2, 12.0, 12.5], "log10_prefactor": 16.5}, {"step": "C2H6* → C2H6(g)", "times": "1/2", "rev-vdW-DF2": [0.29, 0.29, 11.2, 11.6, 11.9], "r²SCAN+rVV10": [0.4, 0.4, 10.1, 10.7, 11.1], "optB88-vdW": [0.35, 0.35, 10.6, 11.1, 11.5], "RPBE": [-0.22, 0.0, 13.0, 13.1, 13.1], "log10_prefactor": 14.2}, {"step": "ZnCl* → Zn* + Cl*", "rev-vdW-DF2": [-0.24, 0.18, 10.1, 10.4, 10.6], "r²SCAN+rVV10": [-0.23, 0.19, 10.0, 10.3, 10.5], "optB88-vdW": [-0.17, 0.2, 9.9, 10.2, 10.5], "RPBE": [0.29, 0.59, 5.7, 6.8, 7.5], "bonds_at_the_saddle": "Zn–Cl 2.54 Å", "log10_prefactor": 12.0}, {"step": "Zn(C2H5)* + Cl* → Zn(C2H5)Cl(g)", "note": "No minimum was found for Zn(C2H5)Cl*, whose pieces stand for it.", "rev-vdW-DF2": [2.08, 2.08, -5.1, -1.4, 1.1], "r²SCAN+rVV10": [2.44, 2.44, -8.9, -4.6, -1.5], "optB88-vdW": [2.06, 2.06, -4.9, -1.3, 1.3], "RPBE": [0.98, 0.98, 6.6, 8.3, 9.4], "log10_prefactor": 16.9}]}]}, "competing_reactions": {"fastest_steps_of_each_reactant_and_ligand": {"RhCl(CO)2*": [{"step": "RhCl(CO)2* + Zn(C2H5)* → Rh(CO)2* + Zn(C2H5)* + Cl*", "note": "Its lowest proposed path had no saddle. Any further barrier is the height of a pose on that path over the lowest one. No minimum was found for Zn(C2H5)Cl*, whose pieces stand for it.", "rev-vdW-DF2": [-0.25, 0.15, 11.5, 11.8, 12.0], "r²SCAN+rVV10": [-0.31, 0.13, 11.7, 12.0, 12.2], "optB88-vdW": [-0.15, 0.16, 11.4, 11.7, 12.0], "RPBE": [-0.09, 0.34, 9.5, 10.1, 10.6], "log10_prefactor": 13.1}, {"step": "RhCl(CO)2* → RhCl(CO)* + CO*", "values": "as above"}, {"step": "RhCl(CO)2* → Rh(CO)2* + Cl*", "rev-vdW-DF2": [-0.25, 0.23, 10.1, 10.5, 10.8], "r²SCAN+rVV10": [-0.31, 0.25, 9.9, 10.3, 10.7], "optB88-vdW": [-0.15, 0.24, 10.1, 10.5, 10.8], "RPBE": [-0.09, 0.19, 10.5, 10.9, 11.1], "bonds_at_the_saddle": "Rh–Cl 3.29 Å", "log10_prefactor": 12.6}, {"step": "RhCl(CO)2* → RhCl(CO)2(g)", "rev-vdW-DF2": [3.58, 3.58, -19.3, -12.8, -8.3], "r²SCAN+rVV10": [4.14, 4.14, -25.3, -17.7, -12.5], "optB88-vdW": [3.53, 3.53, -18.9, -12.4, -8.0], "RPBE": [1.92, 1.92, -1.7, 1.7, 4.1], "log10_prefactor": 18.6}], "CO*": [{"step": "CO* → CO(g)", "values": "as above"}, {"step": "CO* → C* + O*", "rev-vdW-DF2": [0.96, 2.8, -16.9, -11.8, -8.2], "r²SCAN+rVV10": [0.79, 2.83, -17.2, -12.1, -8.4], "optB88-vdW": [1.0, 2.84, -17.4, -12.2, -8.5], "RPBE": [1.24, 3.04, -19.5, -13.9, -10.0], "bonds_at_the_saddle": "C–O 1.86 Å", "log10_prefactor": 12.8}], "C2H5*": [{"step": "C2H5* → CH3CH* + H*", "rev-vdW-DF2": [-0.36, 0.3, 10.5, 10.8, 11.1], "r²SCAN+rVV10": [-0.46, 0.25, 11.0, 11.2, 11.4], "optB88-vdW": [-0.18, 0.41, 9.3, 9.9, 10.3], "RPBE": [-0.21, 0.45, 8.9, 9.5, 10.0], "bonds_at_the_saddle": "C–H 1.58 Å", "log10_prefactor": 13.5}, {"step": "C2H5* → C2H4* + H*", "values": "as above"}, {"step": "C2H5* → CH2* + CH3*", "rev-vdW-DF2": [0.04, 0.98, 3.4, 5.0, 6.2], "r²SCAN+rVV10": [-0.12, 0.97, 3.5, 5.2, 6.3], "optB88-vdW": [0.26, 1.12, 1.9, 3.8, 5.1], "RPBE": [0.4, 1.2, 1.0, 3.1, 4.5], "bonds_at_the_saddle": "C–C 1.99 Å", "log10_prefactor": 13.6}]}, "the_precursor_alone": {"about": "One dose and purge of the precursor on the clean face at 400 °C, in rev-vdW-DF2's simulation.", "gases_given_off_less_taken_up_per_nm2": {"CO(g)": 460, "RhCl(CO)2(g)": -220, "Cl2(g)": 110, "[RhCl(CO)2]2(g)": -4.0, "Cl(g)": 0.0063}, "left_on_each_nm2": {"Cl*": 7.1}, "doubt": "For its gases to leave at 400 °C, the model's crowding has to weaken their binding: Cl2's by at least 2.1 eV. On a real face they may stay, or react in another way.", "one_of_its_routes": "RhCl(CO)2(g) → Rh(s) + 1/2 Cl2(g) + 2 CO(g)", "steps": [{"step": "RhCl(CO)2(g) → RhCl(CO)2*", "rev-vdW-DF2": [-3.58, 0.0, -1.6, 0.5, 2.0], "r²SCAN+rVV10": [-4.14, 0.0, -2.8, -0.5, 1.1], "optB88-vdW": [-3.53, 0.0, -1.8, 0.4, 1.8], "RPBE": [-1.92, 0.0, 1.5, 3.0, 3.6]}, {"step": "RhCl(CO)2* → RhCl(CO)* + CO*", "values": "as above"}, {"step": "RhCl(CO)* → RhCl* + CO*", "values": "as above"}, {"step": "RhCl* → Rh* + Cl*", "values": "as above"}, {"step": "CO* → CO(g)", "times": "2", "values": "as above"}, {"step": "2 Cl* → Cl2(g)", "times": "1/2", "note": "No minimum was found for Cl2*, whose pieces stand for it.", "rev-vdW-DF2": [4.38, 4.38, -30.0, -22.0, -16.4], "r²SCAN+rVV10": [5.01, 5.01, -36.7, -27.6, -21.2], "optB88-vdW": [4.31, 4.31, -29.2, -21.4, -15.9], "RPBE": [3.31, 3.31, -18.7, -12.7, -8.5], "log10_prefactor": 16.4}, {"step": "Rh* → Rh(s)", "values": "as above"}]}, "by_thermodynamics": {"about": "Each reactant's most favourable overall reaction by itself or with the film, whatever its rate, among the calculated solids and this network's gases, by rev-vdW-DF2's free energy at 300 °C.", "[RhCl(CO)2]2": {"reaction": "[RhCl(CO)2]2(g) → 2 Rh(s) + 2 C(s) + 2 CO2(g) + Cl2(g)", "electronic energy, and free energy at 200, 300 and 400 °C with each gas at 1 bar, in eV": {"rev-vdW-DF2": [-0.03, -0.9, -1.07, -1.24], "r²SCAN+rVV10": [0.23, -0.64, -0.81, -0.98], "optB88-vdW": [0.19, -0.68, -0.85, -1.02], "RPBE": [0.94, 0.07, -0.1, -0.27]}, "agreement": "The functionals agree on the sign at 300 °C, where they differ by up to 0.97 eV, or 137% of its mean size."}, "Zn(C2H5)2": {"reaction": "Rh(s) + Zn(C2H5)2(g) → RhZn(s) + 3/2 C(s) + 5/2 CH4(g)", "electronic energy, and free energy at 200, 300 and 400 °C with each gas at 1 bar, in eV": {"rev-vdW-DF2": [-3.01, -3.75, -3.89, -4.02], "r²SCAN+rVV10": [-3.35, -4.09, -4.23, -4.36], "optB88-vdW": [-3.02, -3.77, -3.9, -4.03], "RPBE": [-2.58, -3.32, -3.46, -3.59]}, "agreement": "The functionals agree on the sign at 300 °C, where they differ by up to 0.77 eV, or 20% of its mean size."}}, "decomposition_in_the_gas": {"method": "Single points in Gaussian bases in our DFT code, on PBE0-D3(BJ) structures, for the single steps that a search with the learned potential OrbMol-v2 found likeliest. Saddles have transition-state theory's rates, and bonds that break without one a ceiling, from rejoining at every collision. The rates are for 10 Pa of the vapour in 100 Pa of N2, and are forward ones alone, so less is lost where the products rejoin. Surfaces, chains and routes of several steps aren't counted, and can be far faster. Against 5 measured rates of silanes' and aluminium alkyls' eliminations at high pressure, the rates were off by a mean factor of 18.1 in ωB97M-V, 19.8 in PBE0-D3(BJ) and 86.0 in r²SCAN-D4. As free-energy barriers, in ωB97M-V, 8 differences between them of over 0.2 eV (0.68 on average) were 29% off, and 100% had the right sign. So ωB97M-V missed our pass mark (tenfold, with differences under 50% off and 85% right in sign). No transition metal's rate was checked, nor the slowing at low pressure. These rates aren't in the simulation.", "[RhCl(CO)2]2": {"fastest_at_400_°C": "Rh2Cl2(CO)4 → Rh2Cl2(CO)3 + CO", "log10 of a ceiling on the calculated channels' forward rate per second at 200, 300 and 400 °C": {"ωB97M-V": [-3.2, 0.6, 3.3], "PBE0-D3(BJ)": [-6.4, -2.0, 1.1], "r²SCAN-D4": [-8.6, -3.8, -0.5], "ωB97M(2)": [-6.1, -1.8, 1.2]}, "notes_on_the_results": {"doubts": ["The splitting of Rh2Cl2(CO)4 isn't counted as decomposition. In ωB97M-V, under 0.1% of the formula units in 10 Pa are single RhCl(CO)2 at 100 °C, and 0.156% at 400 °C. The total lacks their reactions with each other, and the oligomers' own channels, but for a neutral ligand's loss."]}}, "Zn(C2H5)2": {"fastest_at_400_°C": "Zn(C2H5)2 → Zn(C2H5) + C2H5", "doubts": ["The total lacks Zn(C2H5)2 → Zn(CH3CH) + C2H6, which has no rate but may be faster."], "log10 of a ceiling on the calculated channels' forward rate per second at 200, 300 and 400 °C": {"ωB97M-V": [-8.5, -4.7, -1.7], "PBE0-D3(BJ)": [-8.0, -4.0, -0.7], "r²SCAN-D4": [-6.4, -2.9, 0.0], "ωB97M(2)": [-8.7, -5.0, -2.1], "CCSD(T)": [-8.4, -4.7, -2.1]}}}}, "simulated_growth": {"about": "Simulated every 25 °C. Growth is the metal's atoms a nm² in the last cycle, and counts from 0.15. It's unlimited, as in chemical vapour deposition, if it's over 30 or if a dose of the precursor by itself still deposits over a quarter as much after 200 to 1,900 s of it, on the shared steps, which lack any traps or routes that this cycle's add. That deposit may then still be changing, by tenfold or more. What one reactant deposits otherwise is named at about that share, and etching is a net loss of the metal. Such rates assume an endless supply of gas. Self-limited growth needn't be saturated, since the cycle may clear the residues that stop a reactant by itself. A window is where growth is self-limited, the metal's share of the deposit is within 9 at.% of the film's, the precursor doesn't go on depositing with its residues, and no foreign solid is named. One is named only if it's favoured at the end of every dose (in unlimited growth, of the precursor's), among the elements and the incomplete set of compounds, nearly all binary, that were calculated. The face also has to hold over one atom a nm² of each of its foreign elements, even if only in whole ligands, so a solid may be favoured within a window too. Of several, the one that gains most for each of its atoms is named, though another may be more stable. Wherever growth passed those tests as self-limited, up to five cycles were also run with the precursor's dose 100 times as long, and likewise with that of any co-reactant with Al or Zn. The precursor's part of a deposit is its metal, and that co-reactant's is all the rest. Unless that part was then under 4.5 atoms a nm², or under 7.5 times the usual growth, whole runs followed with the dose 10 and 100 times as long, and one that swings gives its mean. A rise from one length to the next is steep if each usual dose's length adds over 0.15 atoms a nm², and over a quarter of the usual growth. Growth doesn't count as self-limited where that part passes 45 atoms a nm² (80 for the precursor on a metal, with a co-reactant of Si or B, or with one of Al or Zn where the precursor alone deposits under 0.15) with or after a steep rise, even if it then levels off. Where the hundredfold dose gave under 45, but over 13.5 and over 22.5 times the usual growth, a dose 1,000 times as long was run too, which counts only if its own rise is steep. All those runs start from the clean face, which a longer dose can poison sooner, so a rise can be missed. The amounts are given up to 400 °C, and not for the further runs. All four functionals put every checked deposition from a halide, a carbonyl or RuO4 too far uphill, by about half of its enthalpy's mean size, so a lack of growth, or etching, may be false even where they agree.", "doubt": "The precursor's carbon has no sink in the model's main runs, so any that stays shuts the face, and limits the growth by assumption. A lack of deposition by the precursor alone, or a window's upper end, is therefore no sign that it's stable. In the other limit, if its carbon can also become graphite with no barrier, which may be too easy, the precursor alone first goes on depositing at 250 °C in rev-vdW-DF2. Only bare C atoms and chains become graphite, so any other fragments can jam the face, and delay that by over 100 K. RhCl3 (which is assumed to be as volatile as RhI3) or Zn leaves as fast as its vapour pressure in the model allows at 50 and 475 to 650 °C in rev-vdW-DF2; 200 to 650 °C in r²SCAN+rVV10; 525 to 650 °C in optB88-vdW. That rate is an upper bound, and the pressure can be several powers of ten off, so any etching, onset or end of growth there is unsure. At 225 to 250 °C in rev-vdW-DF2; 225 to 275 °C in optB88-vdW growth counts as unlimited only because it's over 30 atoms a nm². It may be saturated, since one layer of Zn can reduce about 45 of a monohalide. Growth counts as self-limited at 200 °C in RPBE, though it's unlimited at a lower temperature. Only thresholds tell the two apart, so it may still rise in step with the dose. Near or below the simulated amounts of CHC*, DFT's layers rebuild the face or react, so their saturation is unsure, and a real face may go on reacting.", "rev-vdW-DF2": {"°C": [100, 150, 200, 250, 300, 350, 400], "Rh in a cycle": [0, 2.8, 38, 36, 41, 130], "Rh from the precursor alone, with no sink for its carbon": [0.021, 0, 0.0092, 0.24, 3.5, 29, 220], "Rh from the precursor alone, if its residues can form solids, and its carbon graphite, with no barrier": [0.021, 0, 0.0092, 0.24, 3.5, 29, 220], "atoms a nm² in a cycle with longer doses of [RhCl(CO)2]2": {"175 °C": {"times as long": [1, 10, 100], "Rh": [0.6, 4.0, 48]}, "200 °C": {"times as long": [1, 10, 100], "Rh": [2.8, 42, 48]}}, "still_changing_in_the_last_cycle": "50 °C", "C left in broken ligands by its first dose": [0, 0, 0, 0, 0, 0, 0], "at_150_°C_where_the_cycles_give_no_growth": {"left_on_each_nm2": {"CH3C*": 7.8, "Zn(C2H5)*": 4.2, "CH*": 0.088}, "most_limiting_step": "C2H2* → C2H2(g), in the dose and purge of Zn(C2H5)2. Its barrier on the bare face is 2.86 eV. Made ten times faster both ways, it raises the growth a few cycles later from 0.033 to 0.28, the most of 23 tried that pile up no residue. Over the last 20 of 200 more cycles the mean growth is 0.29 with that haste, and 0.033 without."}}, "r²SCAN+rVV10": {"outcomes": {"50 to 100 °C": "no growth of Rh, with solid C favoured", "125 °C": "no growth of Rh, with solid C favoured; the co-reactant by itself, from the clean face, goes on depositing its own metal", "150 to 175 °C": "the cycles deposit an excess of the co-reactant's metal, with solid C favoured; the co-reactant by itself, from the clean face, goes on depositing its own metal", "200 to 225 °C": "the cycles deposit an excess of the co-reactant's metal, off the film's composition, with solid C favoured; the co-reactant by itself, from the clean face, goes on depositing its own metal", "250 to 625 °C": "unlimited growth, off the film's composition, with solid C favoured; the co-reactant by itself, from the clean face, goes on depositing its own metal", "650 °C": "unlimited growth, with solid C favoured"}, "°C": [100, 150, 200, 250, 300, 350, 400], "Rh in a cycle": [0, 0, 66, 65, 70], "Zn in a cycle": [0.064, 2.7, 52, 610, 5100, 31000, 140000], "Rh from the precursor alone, with no sink for its carbon": [0.019, 0, 0, 0.009, 0.17, 2.2, 15], "Rh from the precursor alone, if its residues can form solids, and its carbon graphite, with no barrier": [0.019, 0, 0, 0.009, 0.17, 2.2, 15], "atoms from Zn(C2H5)2 alone, in one dose after a long exposure of the clean face": [0.053, 2.6, 52, 630, 5200, 31000, 140000], "still_changing_in_the_last_cycle": "75 °C", "C left in broken ligands by its first dose": [0, 0, 0, 0, 0, 0, 0], "at_125_°C_where_the_cycles_give_no_growth": {"left_on_each_nm2": {"CH3C*": 8.0, "Zn(C2H5)*": 3.8, "ZnCl*": 0.7}, "most_limiting_step": "The face is still slowly filling with C, of which the doses remove less than they bring."}}, "optB88-vdW": {"outcomes": {"50 to 125 °C": "no growth of Rh, with solid C favoured", "150 to 200 °C": "self-limited growth, with solid C favoured", "225 to 650 °C": "unlimited growth, with solid C favoured"}, "°C": [100, 150, 200, 250, 300, 350, 400], "Rh in a cycle": [0, 0.18, 14, 38, 34, 95], "Rh from the precursor alone, with no sink for its carbon": [0, 0, 0.006, 0.18, 2.6, 22, 160], "Rh from the precursor alone, if its residues can form solids, and its carbon graphite, with no barrier": [0, 0, 0.006, 0.18, 2.6, 22, 160], "atoms a nm² in a cycle with longer doses of [RhCl(CO)2]2": {"150 °C": {"times as long": [1, 10, 100, 1000], "Rh": [0.18, 1.0, 42, 49]}, "175 °C": {"times as long": [1, 10, 100], "Rh": [0.87, 40, 49]}}, "C left in broken ligands by its first dose": [0, 0, 0, 0, 0, 0, 0], "at_125_°C_where_the_cycles_give_no_growth": {"left_on_each_nm2": {"CH3C*": 7.9}, "most_limiting_step": "C2H2* → C2H2(g), in the dose and purge of Zn(C2H5)2. Its barrier on the bare face is 2.71 eV. Made ten times faster both ways, it raises the growth a few cycles later from 0.013 to 0.073, the most of 22 tried that pile up no residue. Over the last 20 of 200 more cycles the mean growth is 0.073 with that haste, and 0.013 without."}}, "RPBE": {"°C": [100, 150, 200, 250, 300, 350, 400], "Rh in a cycle": [29, 66, 340, 910, 1200], "Rh from the precursor alone, with no sink for its carbon": [0.0086, 0.23, 6.5, 89, 540, 1700, 2500], "Rh from the precursor alone, if its residues can form solids, and its carbon graphite, with no barrier": [0.0086, 0.23, 6.5, 89, 540, 1700, 2500], "atoms a nm² in a cycle with longer doses of [RhCl(CO)2]2": {"125 °C": {"times as long": [1, 10, 100], "Rh": [13]}, "200 °C": {"times as long": [1, 10, 100], "Rh": [29, 83, 630]}}, "C left in broken ligands by its first dose": [0, 0, 0, 0, 0, 0, 0], "at_100_°C_where_the_cycles_give_no_growth": {"most_limiting_step": "C2H2* → C2H2(g), in the dose and purge of Zn(C2H5)2. Its barrier on the bare face is 2.10 eV. Made ten times faster both ways, it raises the growth a few cycles later from 0.11 to 0.3, the most of 20 tried that pile up no residue. Over the last 20 of 200 more cycles the mean growth is 0.24 with that haste, and 0.11 without."}}, "rev-vdW-DF2, if every adsorbate crowds every other": {"50 to 150 °C": "no growth of Rh, with solid C favoured", "175 to 225 °C": "no growth of Rh", "250 to 275 °C": "unlimited growth", "300 to 650 °C": "unlimited growth, with solid C favoured"}, "rev-vdW-DF2, if a metal atom can join or leave the film with one halogen, as at a kink": {"50 to 150 °C": "no growth of Rh, with solid C favoured", "175 to 200 °C": "self-limited growth, with solid C favoured", "225 to 650 °C": "unlimited growth, with solid C favoured"}}, "one_simulated_cycle": {"about": "Cycle 4 of rev-vdW-DF2's simulation at 200 °C, on each nm². Only the largest amounts are given.", "doses": [{"dose": "[RhCl(CO)2]2", "gases_given_off_less_taken_up": {"CO(g)": 5.6, "C2H4(g)": 2.5, "H2(g)": 2.1, "[RhCl(CO)2]2(g)": -1.1, "RhCl(CO)2(g)": -0.51, "C2H2(g)": 0.49, "Zn(g)": 0.23}, "left_after_its_purge": {"Zn*": 16, "CH3C*": 6.6, "ZnCl*": 2.8, "CHC*": 0.69, "CH*": 0.55, "Zn(C2H5)*": 0.36}}, {"dose": "Zn(C2H5)2", "gases_given_off_less_taken_up": {"C2H4(g)": 630, "Zn(C2H5)2(g)": -500, "Zn(g)": 500, "C2H6(g)": 360, "H2(g)": 160, "C2H2(g)": 18, "Zn(C2H5)Cl(g)": 2.1}, "left_after_its_purge": {"Zn*": 16, "CH3C*": 7.0, "Zn(C2H5)*": 3.4, "CHC*": 0.43, "CH*": 0.42}}]}, "simulated_window_up_to_400_°C": {"rev-vdW-DF2": "none", "r²SCAN+rVV10": "none", "optB88-vdW": "none", "RPBE": "none", "agreement": "No functional has one.", "rev-vdW-DF2, if every adsorbate crowds every other": "none", "rev-vdW-DF2, if a metal atom can join or leave the film with one halogen, as at a kink": "none", "self-limited growth, without the window's other conditions": {"rev-vdW-DF2": "175 to 200 °C", "r²SCAN+rVV10": "none", "optB88-vdW": "150 to 200 °C", "RPBE": "125 to 150 and 200 °C"}}}